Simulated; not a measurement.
{"formula": "Rb2FeCrF6", "space_group": "I4/mmm", "property": "orbital make-up of the electronic states", "method": {"name": "r²SCAN+U (U = 2.5 eV on Fe and 1 eV on Cr), with Löwdin's projections of the states", "program": "our DFT code", "known_error": "In our tests on eleven compounds of Cr to Ni, VASP's U, which acts on other orbitals than our DFT code's, gave the d states 1 to 9 points more of the valence edge, in one made the lowest empty state another band's, and moved the d states' centre up by up to 0.4 eV and the anion's p down by up to 0.6 in the five where those were compared, while another choice of orbitals often changes a share by 10 to 60% of itself."}, "notes": ["Our DFT code projects the states on free atoms' orbitals, made orthogonal by Löwdin's method, and our own script averages over energy, so counts and shares are approximate.", "A shell's centre is the mean energy of the middle 80% of its filled states, over all its element's atoms, and its marks are the means around their 10% and 90% points. Its count includes its share of the bonds, so a formally empty shell has one too.", "What a shell has below the lowest energy that is counted, as in the 2s bands of N, O and F, is left out, so its count can be short.", "Energies are from the valence-band top, and states are counted down to −12 eV, or −17 for Rb 4p. A shell may have gaps between its marks, so its centre is a mean and needn't be a level. Weight in a distant band can pull a mark far out, and the centre too.", "The U lowers the filled states of the shell that it acts on and raises the empty ones, so these figures depend on its size.", "The shares of the highest filled and the lowest empty state are means over any states that are degenerate with them. Those within 0.3 eV can differ, since a flatter band nearby can outweigh that state.", "The rest of the states lies in shells that aren't named, such as most elements' outer s, or in no orbital, as between the atoms. Most metals' empty p shells aren't projected on, so their neighbours' counts and shares take in part of that weight.", "These states are calculated without spin–orbit coupling, which would split Rb 4p.", "The remaining notes are on the crystal's structure and ground state.", "In our tests on five chlorides and bromides, the gap in r²SCAN with a U was up to 1.5 eV too narrow. We have tested no fluoride, whose gap may be several eV too narrow.", "r²SCAN+U can choose the wrong magnetic order, or give one to a crystal that really has none."], "caution": "The crystal's structure or ground state is in some doubt; see the notes after the results.", "values": {"filled_shells": {"Rb 4p": {"electrons_per_atom": 6.0, "centre_eV": -11.03, "lower_mark_eV": -11.2, "upper_mark_eV": -10.7}, "Fe 3d": {"electrons_per_atom": 6.2, "centre_eV": -4.01, "lower_mark_eV": -7.1, "upper_mark_eV": -1.1}, "Cr 3d": {"electrons_per_atom": 4.3, "centre_eV": -1.61, "lower_mark_eV": -6.3, "upper_mark_eV": -0.1}, "F 2p": {"electrons_per_atom": 5.7, "centre_eV": -5.67, "lower_mark_eV": -7.1, "upper_mark_eV": -4.5}}, "shares_within_0.3_eV_of_the_valence_band_top_percent": {"Cr 3d": 81, "F 2p": 9, "Fe 3d": 2, "the rest": 8}, "shares_within_0.3_eV_of_the_conduction_band_bottom_percent": {"Cr 3d": 78, "F 2p": 12, "Fe 3d": 1, "the rest": 9}, "shares_of_the_highest_filled_state_percent": {"Cr 3d": 80, "F 2p": 12, "Fe 3d": 1, "the rest": 8}, "shares_of_the_lowest_empty_state_percent": {"Cr 3d": 76, "F 2p": 9, "Fe 3d": 1, "the rest": 14}}, "structure": {"cell": {"a": 5.853, "c": 8.81}, "sites": [["Rb", "4d", 0, 0.5, 0.25], ["Fe", "2a", 0, 0, 0], ["Cr", "2b", 0, 0, 0.5], ["F", "4e", 0, 0, 0.2232], ["F", "8h", 0.2595, 0.2595, 0]], "relaxed_in": "r²SCAN+U (U = 2.5 eV on Fe and 1 eV on Cr)", "starting_structure": "a calculated one from the Alexandria database"}, "ground_state": {"method": "r²SCAN+U", "program": "our DFT code", "energy_above_hull_meV_per_atom": 49, "magnetic_order": "antiferromagnetic"}, "notes_on_the_results": {"notes": ["The highest energy at which Rb 4p holds most of the states is −10.79 eV, and the next band begins 2.75 eV above that.", "The remaining notes are on the crystal's structure and ground state.", "The lowest calculated mixture of competing phases rests on the fitted energy of Fe, with which that metal's compounds are usually off by 0.1 eV for each of its atoms, and seldom by over 0.3. Alloys and other metal-rich compounds of Fe are left out in r²SCAN+U, and one of them might lower the mixture.", "The electrons with a U may settle in several states, and this is the lowest that a search found in this cell."]}, "run_times": {"this_property": ["Our DFT code, r²SCAN+U single point with density of states (20 atoms, 75 k-points, 700-point k-mesh for the density of states, spin-polarised): 51 s on 16 vCPUs (Intel Xeon)."]}}